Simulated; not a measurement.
{"formula": "As2Te3", "space_group": "C2/m", "property": "point defect", "of": {"defect": "Hf on As's site", "site": ["As", "4i", 0.295, 0, 0.8586]}, "method": {"name": "r²SCAN+rVV10 supercell at one k-point, searched from several starting structures in PBEsol, corrected for its size, and set against HSE06's band edges, with the energies of the states that are stable or nearly so from a larger supercell of 100 atoms", "program": "VASP 6.6.1, with our DFT code for the band edges and the permittivity, and pydefect 0.10.1 for the correction", "known_error": "Twenty donors' levels were 0.15 eV from measured ones on average, but the seven deeper than 0.1 eV were 0.4 off and the worst 1.4; formation energies were 0.5 eV off for Schottky and Frenkel pairs, nearly all in halides, and a like calculation of neutral oxygen vacancies was 0.8 eV off; those tests had no larger supercell. This method failed a later check on impurities in Ge, which was that check's only host with a gap under 1 eV. It missed 7 of 21 measured levels, and we allowed at most a fifth. With each missed one put at a band edge, it was off by 24% of the gap on average, and a guess of mid-gap by 23%. That leaves out 9 more, which it hadn't settled or hadn't been run for."}, "notes": ["Spin–orbit coupling is left out, though it is strong in the 5d shell of Hf, so any level or spin that involves that shell is less sure.", "The remaining notes are on the crystal's structure and ground state.", "Without spin–orbit coupling, a narrow gap in r²SCAN+rVV10 of a compound of Sb, Te, Hg or Tl can be too wide as well as too narrow.", "With spin–orbit coupling a gap in r²SCAN+rVV10 is usually too narrow, so it needn't be nearer the real one than the gap without."], "caution": "Some of these results are doubtful; see the notes after them.", "structure": {"cell": {"a": 14.624, "b": 4.022, "c": 9.994, "beta": 94.77}, "sites": [["As", "4i", 0.1179, 0, 0.4386], ["As", "4i", 0.295, 0, 0.8586], ["Te", "4i", 0.1284, 0, 0.9681], ["Te", "4i", 0.2787, 0, 0.336], ["Te", "4i", 0.465, 0, 0.712]], "relaxed_in": "r²SCAN+rVV10", "starting_structure": "a measured one from the Crystallography Open Database"}, "values": {"host_band_gap_eV": 0.76, "stable_charges": [1, 0], "transition_levels": [{"charges": "+1/0", "above_valence_band_eV": 0.76, "below_conduction_band_eV": 0.0, "kind": "shallow donor"}], "formation_energy_with_fermi_level_at_valence_band_top_eV": {"+1": 0.14, "0": 0.9, "-1": 1.76}, "formation_energy_with_fermi_level_in_mid_gap_eV": 0.52, "growth_for_these_energies": {"favours_the_defect": "most", "chemical_potentials_from_elements_at_0_K_eV": {"Hf": -2.96, "As": 0.0}, "in_equilibrium_with": ["elemental As", "solid HfTe₅ from the Materials Project"]}}, "ground_state": {"method": "r²SCAN+rVV10", "program": "our DFT code", "energy_above_hull_meV_per_atom": 0, "magnetic_order": "none"}, "notes_on_the_results": {"notes": ["Charges from +1 to −1 were calculated, in a supercell of 50 atoms whose images lie 10.0 Å apart. There, at one mean-value k-point, away from Γ, VASP relaxed 37 defect structures with PBEsol, and then, with r²SCAN+rVV10, the best at each charge that the defect held. A relaxation stops, often at its first step in the second functional, once it is predicted to gain under 4 meV more in the first or 8 meV in the second, and that gain is counted. One that runs out of steps may have up to 50 meV left. The size correction (after Kumagai and Oba) uses a static permittivity of 21 to 137 by axis. Each of two sites of As had its own search through the charges. The numbers here are for the site As2, on which the defect costs least in r²SCAN+rVV10, to within 0.05 eV, at a charge of −1.", "Aligned by the mean electrostatic potential, HSE06's valence-band top lies 0.13 eV below r²SCAN+rVV10's, and its conduction-band bottom 0.11 eV above r²SCAN+rVV10's, whose gap is 0.52 eV with the supercell's settings. These values leave out spin–orbit coupling, which narrows the ground state's gap by 0.14 eV. Unless it is said below, a deep level stays put while those edges move, so its depth changes by that edge's shift.", "With r²SCAN+rVV10, VASP also relaxed the states that are stable or nearly so in a larger supercell, of 100 atoms whose images lie 14.6 Å apart, and corrected them likewise. That changed their energies by +0.31 eV at +1 and +0.60 eV at −1. The results include those changes, while the structures and any other state's energy are the first cell's. Counting from the valence-band top, the first cell alone gave (+1/−1) at 0.67 eV. A still larger cell might move the formation energy by up to as much again, either way.", "The level (+1/0) is shallow: no deeper state of its electron was found by a search that began in PBEsol, and a hydrogen-like model with a calculated band mass of 0.18 free-electron masses binds it by under 0.01 eV. No negative state was found to be stable in the gap (though the crossing (+1/−1) lies only 0.05 eV inside the conduction band).", "At a charge of +1, it has 6 Te at 2.80 to 2.92 Å, where As had 6 Te at 2.75 to 2.99 Å.", "At a charge of −1 it or the atoms near it can rearrange, but the best such structure that was found misses being stable by 0.10 eV where it comes nearest: it has 6 Te at 2.84 to 2.99 Å and 1 As at 2.87 Å, where As had 6 Te at 2.75 to 2.99 Å, and lies 0.6 Å off the site.", "At a charge of −1 at least one starting structure didn't settle, or rearranged the whole cell, and is left out. Where Hf has a partly filled d or f shell, its levels are less sure, since r²SCAN misplaces such a shell.", "The levels on the other site are only for information, and are from r²SCAN+rVV10's energies in the first supercell, counted from HSE06's valence-band top. On As1 it costs 0.67 eV more in mid-gap, and has (+1/0) at 0.73 eV.", "These further numbers aren't settled. A state at a charge of 0 isn't counted, since some of the charge is in a band. If it is counted, then by r²SCAN+rVV10's own states, at +1, 0 and −1, (+1/0) lies 0.26 eV below the conduction-band bottom. A carrier in a wide orbital is counted from its band edge there, and moves with it from r²SCAN to HSE06. The energy of so spread an electron depends on the cell. At its one k-point, the perfect crystal's lowest empty level lies 0.08 eV above the conduction-band bottom.", "At a charge of −1 the larger supercell changed the energy by far more than is usual, so the two cells may have relaxed to different structures, and the energies and levels there are less sure. Only the nearest neighbours are listed, so longer bonds may be left out. An element's sites are numbered in the order in which the structure lists them.", "The functionals r²SCAN+rVV10, HSE06 and DD-RSH-CAM agree that this defect can turn positive (a donor level), and that it is stable at a charge of +1 and 0. A level counts here however deep it is, and needn't dope the crystal. The one level that can be compared is (+1/0): r²SCAN+rVV10, HSE06 and DD-RSH-CAM make it shallow by the same hydrogen-like model, and differ by under 1% of the gap. These results aren't independent: each hybrid starts from r²SCAN+rVV10's structures and spins and tries no other charge, and r²SCAN+rVV10 takes HSE06's band edges."]}, "run_times": {"this_property": ["Our DFT code, r²SCAN single point, 2 runs (10 atoms): 6 s (40 k-points) and 16 s (120 k-points) on 4 vCPUs.", "Our DFT code, r²SCAN single point with band energies, 2 runs (10 atoms, 96 k-points): 3 s (bands at 26 k-points) and 3 s (bands at 141 k-points) on one H100 GPU.", "Our DFT code, r²SCAN single point with band energies, 2 runs (10 atoms, 96 k-points): 7 s (bands at 86 k-points) and 7 s (bands at 70 k-points) on 16 vCPUs (AMD EPYC).", "Our DFT code, r²SCAN single point with band energies (10 atoms, 81 k-points, bands at 4 k-points): 10 s on 4 vCPUs (Intel Xeon 6975P-C).", "Our DFT code, HSE06 single point with band energies (10 atoms, 60 k-points, bands at 12 k-points): 4.5 min on 16 vCPUs (AMD EPYC).", "Our DFT code, r²SCAN DFPT Γ-point phonons, permittivity and Born charges with their ground state (10 atoms, 120 k-points, 1,120-point k-mesh for the density and further k-points of its own for the field's response): 12 s on one H100 GPU.", "pydefect, finite-size charge corrections, 40 runs: 2 to 4 s each on 4 vCPUs, summing to 1.7 min.", "Its runs, timed or not, include those on the perfect crystal, and any on an element, but not those behind its hull of competing phases."]}}